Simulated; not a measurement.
{"formula": "LiBO2", "space_group": "P2_1/c", "property": "relaxed structure and ground state", "method": {"name": "optB86b-vdW", "program": "VASP 6.6.1", "in_general": "The crystal is relaxed with density functional theory in VASP, a plane-wave PAW code, using optB86b-vdW, a nonlocal van der Waals functional, with spin. DFT starts from a learned potential's guess (PET-MAD or PET-OMat) where that lies near the starting structure, and from the starting structure too where the guess goes far. A few collinear magnetic orders are tried wherever a moment survives, and the relaxation keeps the starting symmetry unless such an order lowers it. All this is at 0 K, for perfectly ordered crystals, without zero-point energy, spin–orbit coupling or a Hubbard U. VASP gives the energies, forces and stresses, and our own optimiser moves the atoms and the cell, with the stress corrected for the finite cutoff."}, "values": {"volume_Å3_per_atom": 9.23, "density_g_per_cm3": 2.24, "formation_energy_eV_per_atom": -2.499, "band_gap_eV": 5.71, "least_direct_gap_eV": 5.71, "magnetic_order": "none"}, "structure": {"cell": {"a": 5.879, "b": 4.381, "c": 6.369, "beta": 115.83}, "sites": [["Li", "4e", 0.0678, 0.2118, 0.1573], ["B", "4e", 0.3758, 0.676, 0.2286], ["O", "4e", 0.1458, 0.7235, 0.6859], ["O", "4e", 0.4149, 0.1444, 0.742]], "relaxed_in": "optB86b-vdW", "starting_structure": "a measured one from the Crystallography Open Database", "before_relaxation": {"space_group": "P2_1/c", "cell": {"a": 5.838, "b": 4.348, "c": 6.449, "beta": 115.12}, "sites": [["Li", "4e", 0.0678, 0.2131, 0.1563], ["B", "4e", 0.3767, 0.6735, 0.228], ["O", "4e", 0.1452, 0.7259, 0.6831], ["O", "4e", 0.4154, 0.145, 0.7408]]}}, "measured": ["Measured at an unlisted temperature: a = 5.838 Å, b = 4.348 Å, c = 6.449 Å and β = 115.12° (Zachariasen, Acta Crystallographica 17, 749, 1964; COD 2310701). The relaxed volume is 0.4% smaller. In the measured cell, the relaxed fractional coordinates put every atom within 0.02 Å of its measured place."], "notes_on_the_results": {"notes": ["Relaxed LiBO₂: space group P2_1/c, 16 atoms in the primitive cell, 9.23 Å³ per atom, 2.24 g/cm³", "Neighbours: Li has 5 O (4 at 1.94 to 1.99 and 1 at 2.51 Å). B has 3 O (1 at 1.33, 1 at 1.40 and 1 at 1.42 Å). O1 has 1 B at 1.33 Å and 4 Li (3 at 1.94 to 1.99 and 1 at 2.51 Å). O2 has 2 B at 1.40 and 1.42 Å (132° apart) and 1 Li at 1.97 Å. The shortest Li–Li distance is 2.59 Å and Li–B 2.63 Å.", "Formation energy: −2.499 eV per atom, from bcc Li (space group Im-3m), α-rhombohedral B (space group R-3m) and O₂ molecules.", "Magnetism: no moments survive from a start with parallel spins.", "Band gap (optB86b-vdW): 5.71 eV, direct, at Γ."]}, "run_times": {"this_calculation": ["VASP, optB86b-vdW single point, 2 runs (16 atoms): 27 s (36 k-points, spin-polarised, light settings) and 42 s (144 k-points) on 32 vCPUs (AMD EPYC).", "The learned potential PET-OMat, finite-difference Hessian to precondition DFT's relaxation (16 atoms): 9 s on 4 vCPUs (Intel Xeon).", "VASP, optB86b-vdW relaxation (16 atoms, 36 k-points, 3 steps): 62 s on 32 vCPUs (AMD EPYC).", "VASP, optB86b-vdW single point with band energies (16 atoms, 72 k-points, bands at 133 k-points): 66 s on 32 vCPUs (AMD EPYC).", "Together these used 1.8 vCPU-hours."]}}